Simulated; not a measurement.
{"material": "amorphous Si₀.₈La₀.₂O₁.₉ on Ge", "family": "amorphous insulators on silicon, germanium and other cubic channels", "design": {"channel": "Ge", "host": "Si", "guest": "La", "share": 0.2, "nitrogen": 0}, "what": "one periodic stack of amorphous Si₀.₈La₀.₂O₁.₉ and Ge(001), with two interfaces", "formula": "La10Ge88O111Si40", "method": "A stack is periodic, with two abrupt interfaces on Ge(001), and has no native oxide, interlayer, hydrogen or fixed charge. The insulator has just enough extra anions to take the electrons of the faces' cut bonds. The insulator was melted and quenched between the faces by the learned potential PET-MAD, with every mass set to 25 u, under restraints that keep the channel whole, its back bonds free of anions, the anions apart and the film unpolarised. Then r²SCAN relaxed it for up to about eight steps at one k-point, with the channel's inner planes held, and lined up the two sides by the potentials at their atoms. The insulator's edges are medians over 6 cells of the glass alone, which PET-MAD quenched and r²SCAN relaxed. They are from PBE0 with 1/ε∞ of exact exchange, in one snapshot of PET-MAD's zero-point and 300 K vibrations. The channel's edges are HSE06's at r²SCAN's lattice, with the valence edge raised as spin–orbit coupling raises r²SCAN's. The code is our DFT code, but for the channel's lattice and spin–orbit shift and the glass's ε∞, which are VASP's.", "check_against_measurements": {"summary": "This method failed its check, against internal photoemission from one group on 12 channels and photoemission from seven groups on silicon. Between channels, a change in the insulator's conduction edge over the channel's valence edge was 0.68 eV off (root mean square), where 0.5 was allowed and predicting no change gives 0.70. A change of insulator was 0.69 eV off for electrons, against 0.64, and 0.87 for holes, against 0.92. Without silica, both were about twice as far off as predicting no change. Against internal photoemission, the conduction edges of insulators other than silica lay 0.5 eV too low on silicon, on average, and 0.5 eV too high on germanium. Barriers for holes were 0.7 eV too high on average, and Al₂O₃'s and HfO₂'s on silicon 0.9 to 2.3 eV too high. Nine of the alloy channels weren't compared, SiGe among them. The channel's gap, which the barrier for electrons subtracts, is unchecked, as are the density, the permittivity and the bonds.", "properties": {}}, "caveats": ["The potential feels no long-range field, and it sets where the ions near the interface end up, and so the interface's dipole. Melting eight pairs again in r²SCAN moved their mean barriers by up to 0.7 eV, and the standard errors leave that out.", "A stack has a gap if r²SCAN gives it over 0.3 eV at its one k-point. The others are averaged in, and the mean is unsound if they are the majority.", "By our own rule, a cell is partly crystallised if its cations' strongest Bragg peak is over half a perfect crystal's. Glassy ones have 0.15 to 0.4 of it, and some lie between.", "The hybrid's gaps of these glasses can miss those of real films by about 2 eV either way. Silica's is 9.9 eV against a measured 8.9 (Afanas'ev and Stesmans, 2000)."], "this_stack": {"electron_barrier_ev": 4.105, "hole_barrier_ev": 3.446, "r2scan_gap_at_one_k_point_ev": 0.438}, "mean_of_all_stacks": {"electron_barrier_ev": 4.146, "hole_barrier_ev": 3.404, "percent_with_a_gap": 70.0}, "partly_crystallised": false, "strongest_bragg_peak_of_the_cations": 0.173, "mean_atom_of_the_channel_faces": {"bonds_to_insulator_anions": 2.0, "bonds_to_insulator_cations": 0.0, "bonds_along_the_face": 0.0, "share_with_under_four_bonds": 0.062}, "largest_force_left_ev_angstrom": 0.149, "quench_ps": 13.8, "structure_from_learned_potential": {"lattice_angstrom": [[11.361, 0.0, 0.0], [0.0, 11.361, 0.0], [0.0, 0.0, 34.626]], "sites_fractional": [["Ge", 0.005, 0.9719, 0.4123], ["Ge", 0.2755, 0.2973, 0.414], ["Ge", 0.979, 0.4995, 0.4078], ["Ge", 0.2842, 0.7555, 0.4066], ["Ge", 0.4763, 0.9743, 0.416], ["Ge", 0.7925, 0.2757, 0.4153], ["Ge", 0.4967, 0.4888, 0.4025], ["Ge", 0.7757, 0.7748, 0.411], ["Ge", 0.1295, 0.3889, 0.3704], ["Ge", 0.3716, 0.127, 0.3763], ["Ge", 0.1339, 0.8643, 0.369], ["Ge", 0.3878, 0.6264, 0.3632], ["Ge", 0.6403, 0.3651, 0.3706], ["Ge", 0.8949, 0.1293, 0.3742], ["Ge", 0.6241, 0.8812, 0.3726], ["Ge", 0.8679, 0.6298, 0.367], ["Ge", 0.008, 0.2545, 0.33], ["Ge", 0.2513, 0.0038, 0.3305], ["Ge", 0.0013, 0.7492, 0.3279], ["Ge", 0.2521, 0.505, 0.3271], ["Ge", 0.501, 0.2457, 0.3313], ["Ge", 0.7558, 0.007, 0.332], ["Ge", 0.5107, 0.7577, 0.3273], ["Ge", 0.7473, 0.4992, 0.3279], ["Ge", 0.125, 0.125, 0.2871], ["Ge", 0.375, 0.375, 0.2871], ["Ge", 0.125, 0.625, 0.2871], ["Ge", 0.375, 0.875, 0.2871], ["Ge", 0.625, 0.125, 0.2871], ["Ge", 0.875, 0.375, 0.2871], ["Ge", 0.625, 0.625, 0.2871], ["Ge", 0.875, 0.875, 0.2871], ["Ge", 0.0, 0.0, 0.2461], ["Ge", 0.25, 0.25, 0.2461], ["Ge", 0.0, 0.5, 0.2461], ["Ge", 0.25, 0.75, 0.2461], ["Ge", 0.5, 0.0, 0.2461], ["Ge", 0.75, 0.25, 0.2461], ["Ge", 0.5, 0.5, 0.2461], ["Ge", 0.75, 0.75, 0.2461], ["Ge", 0.125, 0.375, 0.2051], ["Ge", 0.375, 0.125, 0.2051], ["Ge", 0.125, 0.875, 0.2051], ["Ge", 0.375, 0.625, 0.2051], ["Ge", 0.625, 0.375, 0.2051], ["Ge", 0.875, 0.125, 0.2051], ["Ge", 0.625, 0.875, 0.2051], ["Ge", 0.875, 0.625, 0.2051], ["Ge", 0.0, 0.25, 0.164], ["Ge", 0.25, 0.0, 0.164], ["Ge", 0.0, 0.75, 0.164], ["Ge", 0.25, 0.5, 0.164], ["Ge", 0.5, 0.25, 0.164], ["Ge", 0.75, 0.0, 0.164], ["Ge", 0.5, 0.75, 0.164], ["Ge", 0.75, 0.5, 0.164], ["Ge", 0.125, 0.125, 0.123], ["Ge", 0.375, 0.375, 0.123], ["Ge", 0.125, 0.625, 0.123], ["Ge", 0.375, 0.875, 0.123], ["Ge", 0.625, 0.125, 0.123], ["Ge", 0.875, 0.375, 0.123], ["Ge", 0.625, 0.625, 0.123], ["Ge", 0.875, 0.875, 0.123], ["Ge", 0.0027, 0.0003, 0.082], ["Ge", 0.2535, 0.2468, 0.0795], ["Ge", 0.9967, 0.5013, 0.0843], ["Ge", 0.2493, 0.7534, 0.0837], ["Ge", 0.5022, 0.9978, 0.0796], ["Ge", 0.7481, 0.2469, 0.0822], ["Ge", 0.4982, 0.4978, 0.0807], ["Ge", 0.7446, 0.7519, 0.0818], ["Ge", 0.1216, 0.3822, 0.0436], ["Ge", 0.3822, 0.1216, 0.036], ["Ge", 0.1493, 0.8954, 0.0425], ["Ge", 0.3648, 0.6244, 0.0426], ["Ge", 0.6161, 0.3615, 0.0405], ["Ge", 0.8668, 0.1132, 0.0409], ["Ge", 0.6337, 0.8755, 0.0358], ["Ge", 0.8658, 0.6194, 0.0443], ["Ge", 0.9767, 0.2665, 0.0087], ["Ge", 0.3032, 0.971, 0.9831], ["Ge", 0.0071, 0.7579, 0.0178], ["Ge", 0.2, 0.5435, 0.002], ["Ge", 0.5634, 0.1911, 0.9984], ["Ge", 0.7999, 0.9557, 0.9916], ["Ge", 0.4875, 0.7494, 0.0025], ["Ge", 0.7664, 0.4673, 0.0027], ["O", 0.3506, 0.1707, 0.6588], ["O", 0.8153, 0.0484, 0.7979], ["O", 0.7603, 0.7223, 0.94], ["Si", 0.5952, 0.7566, 0.5411], ["O", 0.1623, 0.5084, 0.4951], ["Si", 0.4539, 0.3691, 0.5241], ["O", 0.3688, 0.3429, 0.8182], ["O", 0.6233, 0.0493, 0.5756], ["O", 0.2591, 0.2164, 0.9497], ["La", 0.6331, 0.4487, 0.6168], ["Si", 0.7538, 0.5652, 0.5425], ["O", 0.2864, 0.4232, 0.7533], ["O", 0.579, 0.2999, 0.8585], ["La", 0.655, 0.1058, 0.5013], ["O", 0.524, 0.254, 0.5178], ["Si", 0.2233, 0.5389, 0.7367], ["O", 0.1555, 0.6185, 0.768], ["O", 0.4601, 0.4792, 0.4959], ["O", 0.6518, 0.6473, 0.5659], ["O", 0.3731, 0.8624, 0.4299], ["O", 0.3965, 0.3902, 0.4255], ["O", 0.9175, 0.8493, 0.9863], ["O", 0.8064, 0.1704, 0.558], ["O", 0.7956, 0.9366, 0.7311], ["O", 0.6186, 0.0835, 0.8931], ["O", 0.1009, 0.9272, 0.8006], ["O", 0.5986, 0.357, 0.678], ["O", 0.0949, 0.3479, 0.9195], ["O", 0.5359, 0.0195, 0.4593], ["Si", 0.3899, 0.1801, 0.9363], ["Si", 0.8642, 0.1341, 0.8319], ["O", 0.7769, 0.088, 0.6316], ["O", 0.4554, 0.7449, 0.8875], ["Si", 0.176, 0.3666, 0.4995], ["O", 0.1153, 0.5769, 0.9062], ["Si", 0.3304, 0.4512, 0.8463], ["Si", 0.8379, 0.9567, 0.6261], ["O", 0.8511, 0.6595, 0.5271], ["O", 0.6605, 0.8807, 0.7896], ["O", 0.6997, 0.6739, 0.7583], ["O", 0.5527, 0.4619, 0.7472], ["O", 0.3311, 0.8777, 0.8186], ["Si", 0.1934, 0.8642, 0.8293], ["O", 0.233, 0.5259, 0.5777], ["O", 0.4514, 0.973, 0.7038], ["Si", 0.0584, 0.8856, 0.4979], ["O", 0.8854, 0.3768, 0.9881], ["O", 0.1854, 0.9483, 0.9503], ["O", 0.4042, 0.0389, 0.9474], ["O", 0.1516, 0.1225, 0.6115], ["O", 0.7775, 0.3052, 0.74], ["O", 0.4442, 0.7631, 0.6706], ["Si", 0.1686, 0.585, 0.6162], ["O", 0.7124, 0.5004, 0.9556], ["Si", 0.5327, 0.1704, 0.8655], ["La", 0.4164, 0.006, 0.7697], ["O", 0.1985, 0.2283, 0.7853], ["Si", 0.2328, 0.2114, 0.6375], ["Si", 0.1229, 0.6071, 0.8133], ["O", 0.7639, 0.7291, 0.4601], ["O", 0.4958, 0.0806, 0.8315], ["O", 0.5648, 0.5811, 0.4383], ["O", 0.0407, 0.0954, 0.751], ["Si", 0.8954, 0.3767, 0.733], ["O", 0.2831, 0.6077, 0.6439], ["O", 0.1079, 0.9586, 0.5345], ["O", 0.4525, 0.4219, 0.5702], ["O", 0.239, 0.9711, 0.7427], ["Si", 0.7575, 0.095, 0.9094], ["O", 0.9148, 0.8729, 0.5029], ["Si", 0.7167, 0.1512, 0.5933], ["La", 0.4254, 0.9315, 0.879], ["O", 0.5243, 0.6972, 0.5056], ["O", 0.441, 0.5393, 0.8474], ["O", 0.2116, 0.5084, 0.8294], ["O", 0.0762, 0.9655, 0.4588], ["O", 0.2955, 0.4167, 0.8902], ["O", 0.8132, 0.7166, 0.8219], ["Si", 0.6591, 0.6283, 0.939], ["O", 0.1047, 0.7033, 0.6056], ["O", 0.204, 0.9294, 0.873], ["Si", 0.6909, 0.7428, 0.7991], ["O", 0.7571, 0.4841, 0.821], ["O", 0.9446, 0.3746, 0.688], ["O", 0.94, 0.9681, 0.5947], ["Si", 0.3802, 0.6384, 0.6763], ["O", 0.8647, 0.5675, 0.8799], ["Si", 0.7858, 0.6177, 0.7258], ["Si", 0.5616, 0.5731, 0.4846], ["O", 0.0815, 0.3016, 0.5253], ["O", 0.5853, 0.7015, 0.8271], ["O", 0.862, 0.7238, 0.7074], ["Si", 0.116, 0.97, 0.909], ["Si", 0.0578, 0.2073, 0.7796], ["O", 0.9885, 0.5672, 0.8173], ["La", 0.9609, 0.703, 0.9199], ["Si", 0.0761, 0.4067, 0.673], ["La", 0.1389, 0.8971, 0.6046], ["O", 0.2763, 0.3126, 0.606], ["O", 0.4845, 0.5402, 0.6729], ["O", 0.3018, 0.355, 0.5292], ["O", 0.0417, 0.1844, 0.9716], ["La", 0.6407, 0.3247, 0.7878], ["O", 0.8732, 0.5176, 0.7424], ["O", 0.3206, 0.6266, 0.7182], ["O", 0.2498, 0.479, 0.9597], ["O", 0.4161, 0.2222, 0.7545], ["O", 0.1027, 0.1123, 0.9039], ["O", 0.0879, 0.6519, 0.9872], ["O", 0.0174, 0.6002, 0.4455], ["La", 0.5294, 0.1623, 0.6865], ["O", 0.0039, 0.89, 0.9065], ["O", 0.148, 0.2853, 0.6672], ["O", 0.0, 0.1699, 0.821], ["O", 0.2469, 0.6564, 0.4444], ["O", 0.1084, 0.7491, 0.4961], ["O", 0.701, 0.8379, 0.523], ["O", 0.6383, 0.2562, 0.6092], ["O", 0.546, 0.6585, 0.9663], ["Si", 0.5806, 0.4765, 0.7032], ["O", 0.285, 0.911, 0.6468], ["La", 0.7509, 0.3873, 0.887], ["Si", 0.8957, 0.8621, 0.7092], ["O", 0.0816, 0.4831, 0.6332], ["Si", 0.3073, 0.4083, 0.5756], ["O", 0.8901, 0.3913, 0.4307], ["O", 0.6131, 0.5829, 0.8961], ["O", 0.0232, 0.8779, 0.7288], ["Si", 0.5957, 0.9287, 0.5999], ["O", 0.6243, 0.0843, 0.7526], ["O", 0.7759, 0.2251, 0.9252], ["O", 0.1467, 0.7307, 0.8358], ["O", 0.407, 0.1748, 0.8903], ["O", 0.6813, 0.5215, 0.5041], ["O", 0.525, 0.8399, 0.5708], ["O", 0.4874, 0.2593, 0.9578], ["O", 0.747, 0.2128, 0.458], ["O", 0.7844, 0.4667, 0.5729], ["O", 0.8465, 0.0654, 0.8734], ["Si", 0.3179, 0.3024, 0.7755], ["Si", 0.8144, 0.7743, 0.5013], ["O", 0.1322, 0.4946, 0.7045], ["O", 0.0008, 0.3258, 0.761], ["O", 0.8734, 0.8929, 0.4208], ["La", 0.0141, 0.1417, 0.5584], ["Si", 0.7238, 0.9939, 0.7671], ["Si", 0.8543, 0.5806, 0.8332], ["Si", 0.1333, 0.6293, 0.4711], ["Si", 0.412, 0.9029, 0.6656], ["Si", 0.5216, 0.6432, 0.8643], ["O", 0.7687, 0.9958, 0.9441], ["O", 0.7906, 0.2532, 0.8339], ["O", 0.3739, 0.8322, 0.9805], ["O", 0.9011, 0.9084, 0.6647], ["Si", 0.1226, 0.217, 0.9346], ["O", 0.2105, 0.2938, 0.4612], ["O", 0.6994, 0.5576, 0.6932], ["O", 0.7225, 0.8757, 0.6139], ["Si", 0.1856, 0.4625, 0.917], ["Si", 0.1052, 0.9671, 0.7545], ["O", 0.5133, 0.9614, 0.6357]]}, "structure_after_r2scan": {"lattice_angstrom": [[11.361, 0.0, 0.0], [0.0, 11.361, 0.0], [0.0, 0.0, 34.626]], "sites_fractional": [["Ge", 0.0, 0.9698, 0.4106], ["Ge", 0.2725, 0.2962, 0.4115], ["Ge", 0.9769, 0.499, 0.4058], ["Ge", 0.2819, 0.7554, 0.4049], ["Ge", 0.4746, 0.9741, 0.4132], ["Ge", 0.7922, 0.2741, 0.4137], ["Ge", 0.4946, 0.4885, 0.4007], ["Ge", 0.7719, 0.7731, 0.4085], ["Ge", 0.1278, 0.389, 0.3693], ["Ge", 0.3691, 0.1269, 0.3751], ["Ge", 0.1313, 0.8638, 0.3684], ["Ge", 0.3861, 0.6263, 0.3622], ["Ge", 0.6395, 0.3651, 0.3702], ["Ge", 0.8949, 0.1294, 0.3732], ["Ge", 0.6219, 0.8798, 0.3711], ["Ge", 0.8661, 0.6285, 0.3658], ["Ge", 0.007, 0.2542, 0.3287], ["Ge", 0.2502, 0.0024, 0.3296], ["Ge", 0.0003, 0.7482, 0.327], ["Ge", 0.2513, 0.5043, 0.3261], ["Ge", 0.5, 0.2458, 0.3305], ["Ge", 0.7556, 0.0063, 0.3311], ["Ge", 0.5097, 0.7567, 0.326], ["Ge", 0.7459, 0.4979, 0.3269], ["Ge", 0.125, 0.125, 0.2871], ["Ge", 0.375, 0.375, 0.2871], ["Ge", 0.125, 0.625, 0.2871], ["Ge", 0.375, 0.875, 0.2871], ["Ge", 0.625, 0.125, 0.2871], ["Ge", 0.875, 0.375, 0.2871], ["Ge", 0.625, 0.625, 0.2871], ["Ge", 0.875, 0.875, 0.2871], ["Ge", 0.0, 0.0, 0.2461], ["Ge", 0.25, 0.25, 0.2461], ["Ge", 0.0, 0.5, 0.2461], ["Ge", 0.25, 0.75, 0.2461], ["Ge", 0.5, 0.0, 0.2461], ["Ge", 0.75, 0.25, 0.2461], ["Ge", 0.5, 0.5, 0.2461], ["Ge", 0.75, 0.75, 0.2461], ["Ge", 0.125, 0.375, 0.2051], ["Ge", 0.375, 0.125, 0.2051], ["Ge", 0.125, 0.875, 0.2051], ["Ge", 0.375, 0.625, 0.2051], ["Ge", 0.625, 0.375, 0.2051], ["Ge", 0.875, 0.125, 0.2051], ["Ge", 0.625, 0.875, 0.2051], ["Ge", 0.875, 0.625, 0.2051], ["Ge", 0.0, 0.25, 0.164], ["Ge", 0.25, 0.0, 0.164], ["Ge", 0.0, 0.75, 0.164], ["Ge", 0.25, 0.5, 0.164], ["Ge", 0.5, 0.25, 0.164], ["Ge", 0.75, 0.0, 0.164], ["Ge", 0.5, 0.75, 0.164], ["Ge", 0.75, 0.5, 0.164], ["Ge", 0.125, 0.125, 0.123], ["Ge", 0.375, 0.375, 0.123], ["Ge", 0.125, 0.625, 0.123], ["Ge", 0.375, 0.875, 0.123], ["Ge", 0.625, 0.125, 0.123], ["Ge", 0.875, 0.375, 0.123], ["Ge", 0.625, 0.625, 0.123], ["Ge", 0.875, 0.875, 0.123], ["Ge", 0.0024, 0.0027, 0.0816], ["Ge", 0.2475, 0.2523, 0.0806], ["Ge", 0.9963, 0.501, 0.0838], ["Ge", 0.2491, 0.7538, 0.0834], ["Ge", 0.5047, 0.9972, 0.0794], ["Ge", 0.7491, 0.2439, 0.0818], ["Ge", 0.4937, 0.5019, 0.0814], ["Ge", 0.7421, 0.7535, 0.0816], ["Ge", 0.1195, 0.384, 0.0413], ["Ge", 0.3591, 0.1076, 0.0386], ["Ge", 0.145, 0.8929, 0.0415], ["Ge", 0.3607, 0.6244, 0.0412], ["Ge", 0.6298, 0.3802, 0.0416], ["Ge", 0.8682, 0.1143, 0.039], ["Ge", 0.6302, 0.8732, 0.0339], ["Ge", 0.8659, 0.6233, 0.0443], ["Ge", 0.9725, 0.2707, 0.0069], ["Ge", 0.2864, 0.9627, 0.9828], ["Ge", 0.0022, 0.7604, 0.0161], ["Ge", 0.1946, 0.548, 1.0], ["Ge", 0.4957, 0.2465, 0.0106], ["Ge", 0.7955, 0.958, 0.9901], ["Ge", 0.4803, 0.7498, 0.0014], ["Ge", 0.7723, 0.4794, 0.9996], ["O", 0.3374, 0.1782, 0.6559], ["O", 0.8067, 0.0529, 0.7967], ["O", 0.7448, 0.7368, 0.9375], ["Si", 0.5898, 0.7531, 0.5401], ["O", 0.1526, 0.5077, 0.4914], ["Si", 0.4405, 0.3707, 0.5223], ["O", 0.3618, 0.3532, 0.8155], ["O", 0.6145, 0.0466, 0.5737], ["O", 0.2504, 0.222, 0.9505], ["La", 0.6282, 0.4503, 0.615], ["Si", 0.7472, 0.5597, 0.5397], ["O", 0.2741, 0.4289, 0.75], ["O", 0.566, 0.3105, 0.8587], ["La", 0.6446, 0.1116, 0.4999], ["O", 0.5095, 0.2555, 0.5149], ["Si", 0.2131, 0.547, 0.7344], ["O", 0.1474, 0.6276, 0.7658], ["O", 0.4481, 0.4794, 0.4935], ["O", 0.6474, 0.6425, 0.5639], ["O", 0.3694, 0.8648, 0.427], ["O", 0.3938, 0.3882, 0.4221], ["O", 0.9126, 0.8518, 0.9842], ["O", 0.7931, 0.1734, 0.5567], ["O", 0.7822, 0.9507, 0.7285], ["O", 0.6111, 0.0929, 0.8927], ["O", 0.0946, 0.9384, 0.8007], ["O", 0.592, 0.3628, 0.6758], ["O", 0.0913, 0.3513, 0.9166], ["O", 0.5382, 0.0184, 0.4558], ["Si", 0.3788, 0.1779, 0.9377], ["Si", 0.8525, 0.1407, 0.8306], ["O", 0.764, 0.091, 0.6304], ["O", 0.4454, 0.7508, 0.8873], ["Si", 0.1666, 0.3662, 0.4965], ["O", 0.1044, 0.5813, 0.9042], ["Si", 0.3224, 0.4607, 0.8439], ["Si", 0.8266, 0.9604, 0.6255], ["O", 0.8443, 0.6535, 0.5238], ["O", 0.6486, 0.8891, 0.787], ["O", 0.6814, 0.6799, 0.7567], ["O", 0.5384, 0.4641, 0.7444], ["O", 0.3249, 0.8849, 0.8175], ["Si", 0.1869, 0.871, 0.8283], ["O", 0.221, 0.5307, 0.5748], ["O", 0.4437, 0.9779, 0.7022], ["Si", 0.0508, 0.8854, 0.4969], ["O", 0.8862, 0.3842, 0.9854], ["O", 0.1722, 0.9444, 0.9486], ["O", 0.3898, 0.0388, 0.9488], ["O", 0.1357, 0.1286, 0.6107], ["O", 0.7656, 0.3167, 0.7386], ["O", 0.4362, 0.7667, 0.6678], ["Si", 0.1586, 0.5896, 0.6138], ["O", 0.7152, 0.511, 0.9529], ["Si", 0.5239, 0.1795, 0.8659], ["La", 0.4052, 0.0138, 0.7685], ["O", 0.1869, 0.2386, 0.7846], ["Si", 0.2175, 0.2187, 0.636], ["Si", 0.1147, 0.6141, 0.8111], ["O", 0.7585, 0.7286, 0.4574], ["O", 0.4854, 0.0919, 0.8314], ["O", 0.5555, 0.5832, 0.437], ["O", 0.0309, 0.1048, 0.7504], ["Si", 0.884, 0.3874, 0.7317], ["O", 0.2746, 0.6114, 0.6408], ["O", 0.0956, 0.96, 0.5335], ["O", 0.4397, 0.4235, 0.568], ["O", 0.2274, 0.9779, 0.7411], ["Si", 0.7504, 0.1055, 0.9086], ["O", 0.9076, 0.8689, 0.4998], ["Si", 0.7031, 0.1517, 0.5919], ["La", 0.4191, 0.9374, 0.8781], ["O", 0.5162, 0.696, 0.5047], ["O", 0.4306, 0.5525, 0.8437], ["O", 0.202, 0.5137, 0.8267], ["O", 0.0691, 0.9634, 0.4572], ["O", 0.2896, 0.4267, 0.8879], ["O", 0.8068, 0.7258, 0.8171], ["Si", 0.6506, 0.6357, 0.9374], ["O", 0.0951, 0.7083, 0.6031], ["O", 0.198, 0.9317, 0.8722], ["Si", 0.68, 0.7517, 0.7971], ["O", 0.7498, 0.4928, 0.8186], ["O", 0.9322, 0.3849, 0.6863], ["O", 0.9253, 0.9718, 0.5929], ["Si", 0.3709, 0.6423, 0.6735], ["O", 0.8535, 0.582, 0.8771], ["Si", 0.7719, 0.6269, 0.7247], ["Si", 0.551, 0.5726, 0.4832], ["O", 0.0695, 0.3007, 0.5208], ["O", 0.58, 0.714, 0.8277], ["O", 0.8467, 0.7349, 0.7068], ["Si", 0.107, 0.9727, 0.9072], ["Si", 0.0462, 0.2179, 0.7785], ["O", 0.9803, 0.5743, 0.8151], ["La", 0.9503, 0.7101, 0.9184], ["Si", 0.0642, 0.4157, 0.6715], ["La", 0.1234, 0.9022, 0.6067], ["O", 0.258, 0.3172, 0.6032], ["O", 0.4744, 0.5434, 0.67], ["O", 0.2891, 0.357, 0.5271], ["O", 0.0302, 0.1885, 0.9684], ["La", 0.627, 0.3291, 0.7861], ["O", 0.8622, 0.5286, 0.7407], ["O", 0.3112, 0.633, 0.7154], ["O", 0.2432, 0.4839, 0.9574], ["O", 0.402, 0.2281, 0.7523], ["O", 0.1014, 0.1157, 0.9022], ["O", 0.0819, 0.6546, 0.9855], ["O", 0.0141, 0.6064, 0.4415], ["La", 0.5139, 0.171, 0.6848], ["O", 0.9928, 0.8964, 0.9028], ["O", 0.1358, 0.2937, 0.6661], ["O", 0.9866, 0.1821, 0.8197], ["O", 0.2438, 0.6568, 0.4426], ["O", 0.104, 0.7505, 0.4939], ["O", 0.695, 0.8331, 0.5214], ["O", 0.6223, 0.256, 0.6069], ["O", 0.5383, 0.6548, 0.9661], ["Si", 0.5704, 0.4822, 0.7009], ["O", 0.2745, 0.915, 0.6466], ["La", 0.7429, 0.3969, 0.8841], ["Si", 0.8838, 0.8722, 0.7089], ["O", 0.0703, 0.489, 0.6309], ["Si", 0.2941, 0.4124, 0.5734], ["O", 0.8894, 0.3902, 0.4287], ["O", 0.6023, 0.5876, 0.8949], ["O", 0.0093, 0.8867, 0.7298], ["Si", 0.5864, 0.9278, 0.5989], ["O", 0.6134, 0.0963, 0.7524], ["O", 0.7697, 0.2364, 0.9234], ["O", 0.1406, 0.7372, 0.8334], ["O", 0.4009, 0.1815, 0.8922], ["O", 0.6711, 0.5185, 0.5017], ["O", 0.5197, 0.8352, 0.5702], ["O", 0.4795, 0.2563, 0.9605], ["O", 0.7458, 0.2102, 0.4561], ["O", 0.7773, 0.46, 0.5696], ["O", 0.838, 0.0735, 0.8724], ["Si", 0.3061, 0.311, 0.7737], ["Si", 0.8074, 0.7706, 0.4992], ["O", 0.1204, 0.5058, 0.7022], ["O", 0.9904, 0.3355, 0.759], ["O", 0.8637, 0.8969, 0.416], ["La", 0.0014, 0.1457, 0.5569], ["Si", 0.7128, 0.0038, 0.7658], ["Si", 0.8459, 0.591, 0.8303], ["Si", 0.1282, 0.6314, 0.4688], ["Si", 0.4031, 0.9066, 0.6644], ["Si", 0.5122, 0.6513, 0.8634], ["O", 0.7601, 0.008, 0.9439], ["O", 0.7731, 0.2564, 0.8322], ["O", 0.3664, 0.8297, 0.9782], ["O", 0.8945, 0.9153, 0.6638], ["Si", 0.116, 0.2213, 0.9328], ["O", 0.2062, 0.294, 0.4584], ["O", 0.688, 0.5655, 0.6917], ["O", 0.7125, 0.8765, 0.6142], ["Si", 0.1781, 0.4686, 0.9148], ["Si", 0.0945, 0.9763, 0.7544], ["O", 0.5005, 0.9652, 0.6333]]}, "definitions": "The barrier for holes is the channel's valence edge less the insulator's, and that for electrons is the insulator's conduction edge less the channel's. By our own rule, the glass's valence edge passes over one filled level for every 20 anions, which in oxides usually puts it 0.2 to 0.7 eV under the highest, and with nitrogen can put it further. Its conduction edge passes over up to as many empty levels that are spread over fewer than ten atoms.", "run_times": ["r²SCAN and HSE06 on the channel's crystal in our DFT code (8 atoms): 44 s on 16 vCPUs (Intel Xeon).", "melt, quench and vibrations of the glass with PET-MAD, 6 runs (116 atoms): 2,178 to 2,872 s each on 4 vCPUs (AMD EPYC).", "r²SCAN relaxation of the glass in our DFT code, 6 runs (116 atoms): 149 to 492 s each on 16 vCPUs (AMD EPYC).", "levels of the glass in our DFT code, once with HSE06 and twice with dielectric-dependent PBE0, 6 runs (116 atoms): 288 to 485 s each on 16 vCPUs (AMD EPYC, Intel Xeon).", "melt and quench of the insulator on the channel with PET-MAD, 10 runs (249 atoms): 640 to 3,905 s each on 16 vCPUs (AMD EPYC, Intel Xeon).", "r²SCAN relaxation of the stack in our DFT code, 10 runs (249 atoms): 284 to 682 s each on 16 vCPUs (AMD EPYC, Intel Xeon)."]}